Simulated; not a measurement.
{"title": "Sn (adatom) + Si (top layer) → Sn (top layer) + Si (adatom), on Si₀.₇₅Ge₀.₂₅(001)-2×1, strained to the lattice of Si (−1.0%), with its path", "sort": "an adatom's exchange into the top layer", "process": "epitaxy on Si₀.₇₅Ge₀.₂₅ from the vapour, or its doping, pretreatment or contamination", "equation": "Sn (adatom) + Si (top layer) → Sn (top layer) + Si (adatom)", "surface": "Si₀.₇₅Ge₀.₂₅(001)-2×1, strained to the lattice of Si (−1.0%): rows of dimers, eight to a cell. It is clean. Before the step it holds one adatom, in the lowest place that was found outside the top layer. The displaced atom ends wherever the lowest path that was found leaves it, which needn't be its own lowest place.", "series": [{"series": "an adatom's exchange into the top layer, as the crystal changes (dopant: Sn; face: (001)-2×1; cover: none; strain: that of growth on Si)", "what_changes": "the crystal", "here": "Si₀.₇₅Ge₀.₂₅"}, {"series": "an adatom's exchange into the top layer, as the dopant changes (crystal: Si₀.₇₅Ge₀.₂₅; face: (001)-2×1; cover: none; strain: that of growth on Si)", "what_changes": "the dopant", "here": "Sn"}], "method": {"slab": "The slab has 7 atomic layers, and was built, before its strain, at the weighted mean of the r²SCAN+rVV10 lattice constants of Si and Ge. Its atoms are in one fixed random arrangement, apart from the site's, and other arrangements would give other values. Its lowest two layers are held, as is the underside's ending of H. The top's reconstruction and cover were chosen, and weren't tested against others. For this record DFT relaxed all but the 64 held atoms of the slab's 145 (SnGe₂₇Si₈₅H₃₂), in a periodic cell of 15.37 by 15.37 Å at 90° (2.36 nm²) that is 25 Å high.", "dft": "Plane-wave PAW DFT in our DFT code, with a cutoff of 510 eV (around which the plane waves fade out), the single k-point (0.25, 0.25), Gaussian smearing of 0.02 eV and a dipole correction. Structures were converged on r²SCAN+rVV10's own forces, to 0.03 eV/Å unless a doubt says otherwise, by our optimiser, in which a learned potential only chooses the next point. Each energy is then a single point with a search for lower electronic states, magnetic ones included. The values in HSE06-D3(BJ), rev-vdW-DF2 and RPBE are such single points on r²SCAN+rVV10's structures, and not those methods' own minima or saddles. RPBE has no dispersion term, so can put a state that dispersion binds, as it does a large adsorbed molecule, far too high.", "search": "Paths were searched with the potential PET-MAD (PET-MAD-S 1.6, learned from r²SCAN without spin), with D3(BJ) added. It relaxed 30 chains of images to 5 given ends, and found 30 paths, repeats included. 6 of the lowest paths were then tried in DFT. The record gives one that runs downhill from the gas if there is one, and otherwise the lowest, preferring those without side reactions. Each saddle has a negative curvature in DFT, and was followed down on both sides. A lower path, or another reaction altogether, may exist.", "zero_point_terms": "They are harmonic, from the vibrations of 6 atoms at and around the reacting bonds, with all the others held. Each is for r²SCAN+rVV10's own states, and needn't suit a method whose value is between others. ", "warnings": "The optimiser's points go through the program's interface for dynamics, which can warn of a trajectory's energy whenever the search jumps to an unrelated structure. A real change of electronic state at a given structure shows against its single point, and is then listed as a doubt."}, "known_errors": ["This sort of step hasn't been checked against measurements. Where 17 of our saddles' energies from the gas were set against experiments, mostly for small molecules on silicon and metals, r²SCAN+rVV10 was off by 0.38 eV on average (70% of their mean size), and too low in 16. On the same structures the error was 0.30 eV (55%) in rev-vdW-DF2, 0.28 eV (51%) in RPBE.", "In 94 random steps of this kind, a second search with two to four times the tries found a path more than 0.1 eV lower, or one with no barrier, in 6, where barriers averaged 1.0 eV. Six slower ones hadn't ended, and neither search can find a mechanism that wasn't among its routes.", "On our structures, mostly of non-metals, VASP's single points repeated 133 of r²SCAN+rVV10's barriers to 0.008 eV on average (1% of their mean size), and 159 reaction energies to 0.012 eV (1%). A finer k-mesh moved such values by under 0.01 eV on average (under 1%), and by 0.17 eV at most.", "Energies are electronic ones, extrapolated to no smearing, with no zero-point, thermal or entropy terms and no spin–orbit coupling. They hold for this slab and coverage, and the slab's size wasn't varied for this case."], "doubts": ["Some of these results are doubtful; see the notes after them."], "reacting_bonds": {"site_and_mechanism": "the Sn adatom takes a top Si atom's place, and pushes it out onto the surface"}, "outcome": "6 saddles were found on the path.", "values": [{"quantity": "barrier", "definition": "The energy of saddle 2 less that of the surface before the step. It's the path's largest rise from a minimum to a later saddle. In rev-vdW-DF2 and RPBE, another of the path's saddles or minima gives a larger value, which is the one given.", "eV": {"r²SCAN+rVV10": 1.51, "HSE06-D3(BJ)": 1.54, "rev-vdW-DF2": 1.36, "RPBE": 1.45}, "agreement": "The slab's 3 methods with dispersion span 0.18 eV, or 12% of r²SCAN+rVV10's value.", "zero_point_term_to_add_eV": {"r²SCAN+rVV10": -0.02}}, {"quantity": "reverse barrier", "definition": "The energy of saddle 2 less that of the path's end. It's the largest such rise on the way back from the path's end. In rev-vdW-DF2 and RPBE, another of the path's saddles or minima gives a larger value, which is the one given.", "eV": {"r²SCAN+rVV10": 1.29, "HSE06-D3(BJ)": 1.28, "rev-vdW-DF2": 1.11, "RPBE": 1.2}, "agreement": "The slab's 3 methods with dispersion span 0.18 eV, or 14% of r²SCAN+rVV10's value.", "zero_point_term_to_add_eV": {"r²SCAN+rVV10": -0.02}}, {"quantity": "reaction energy", "definition": "The energy of the path's end less that of the surface before the step. It's negative where the step releases energy. The product is the minimum in which this path ends, and may not be the lowest.", "eV": {"r²SCAN+rVV10": 0.22, "HSE06-D3(BJ)": 0.26, "rev-vdW-DF2": 0.24, "RPBE": 0.25}, "agreement": "The slab's 3 methods with dispersion agree on the sign, and span 0.04 eV, or 18% of r²SCAN+rVV10's value. RPBE, without dispersion, has the same sign as r²SCAN+rVV10.", "zero_point_term_to_add_eV": {"r²SCAN+rVV10": -0.01}}], "rate_constants": {"about": "log₁₀ of rates in s⁻¹ over one saddle at one site, by harmonic transition-state theory. Each takes its method's energies, and r²SCAN+rVV10's quantum vibrations of the atoms that the zero-point terms cover, with those under 50 cm⁻¹ raised to that. The spread is that of the methods with dispersion. It isn't the whole error, since tunnelling, other paths, anharmonic motion and the other atoms' entropy are left out. None is given where a barrier is too low for the theory, or from a molecule that the method binds by under 3kT. They haven't been checked against measurements, and aren't rates of growth or etching.", "tables": [{"of": "From the surface before the step over saddle 2. In rev-vdW-DF2 and RPBE another saddle or minimum gives a larger rise, so there the step is probably slower. ", "rates": [{"celsius": 400, "log10_per_second": {"r²SCAN+rVV10": 1.5, "HSE06-D3(BJ)": 1.3, "rev-vdW-DF2": 3.0, "RPBE": 2.8}, "spread_in_decades": 1.7}, {"celsius": 600, "log10_per_second": {"r²SCAN+rVV10": 4.1, "HSE06-D3(BJ)": 3.9, "rev-vdW-DF2": 5.3, "RPBE": 5.1}, "spread_in_decades": 1.4}, {"celsius": 800, "log10_per_second": {"r²SCAN+rVV10": 5.7, "HSE06-D3(BJ)": 5.6, "rev-vdW-DF2": 6.7, "RPBE": 6.5}, "spread_in_decades": 1.1}, {"celsius": 1000, "log10_per_second": {"r²SCAN+rVV10": 6.9, "HSE06-D3(BJ)": 6.7, "rev-vdW-DF2": 7.6, "RPBE": 7.5}, "spread_in_decades": 0.9}]}, {"of": "Backwards from the path's end over saddle 2. In rev-vdW-DF2 and RPBE another saddle or minimum gives a larger rise, so there the step is probably slower. ", "rates": [{"celsius": 400, "log10_per_second": {"r²SCAN+rVV10": 3.3, "HSE06-D3(BJ)": 3.4, "rev-vdW-DF2": 4.9, "RPBE": 4.8}, "spread_in_decades": 1.6}, {"celsius": 600, "log10_per_second": {"r²SCAN+rVV10": 5.5, "HSE06-D3(BJ)": 5.6, "rev-vdW-DF2": 6.8, "RPBE": 6.6}, "spread_in_decades": 1.3}, {"celsius": 800, "log10_per_second": {"r²SCAN+rVV10": 6.9, "HSE06-D3(BJ)": 6.9, "rev-vdW-DF2": 7.9, "RPBE": 7.8}, "spread_in_decades": 1.0}, {"celsius": 1000, "log10_per_second": {"r²SCAN+rVV10": 7.9, "HSE06-D3(BJ)": 7.9, "rev-vdW-DF2": 8.7, "RPBE": 8.6}, "spread_in_decades": 0.8}]}]}, "notes": ["HSE06-D3(BJ)'s values are less sure, since the program warned of the surface before the step, saddle 1, saddle 2, saddle 3, saddle 4, saddle 5, saddle 6 and the path's end (dispersion reference change)."], "states": {"about": "All of these are r²SCAN+rVV10's, unless a key names another method. An atom's number is its place in the cell, and a bonded neighbour is any atom within about 1.3 times the sum of the covalent radii, which at a saddle can be a mere contact. Energies count from the surface before the step, with any arriving gas far away. An imaginary wavenumber is from DFT's curvature along a direction that the optimiser's model gave, so its size is a lower limit. Bader's charges are left out where their basins were doubtful, and on a slab with covalent bonds between like atoms, where their signs can mislead. Löwdin's are on another scale, and are too positive by the electrons that their orbitals miss, as their mean shows. Atoms' moments are Hirshfeld's. A slab's gap and edges are those of the whole thin slab at its k-points, surface states and underside included, so they aren't the material's own. Those points omit Γ, so they can overstate even the slab's gap, and serve only to compare states. The dipole is the whole cell's, and is positive where its positive end is on top.", "in_order": [{"state": "the surface before the step", "is": "a minimum", "energy_eV": 0.0, "bonded_neighbours_Å": {"Si4": "Si3 2.35, Si20 2.42, Ge32 2.42, Sn145 2.70", "Sn145": "Si8 2.65, Si4 2.70, Si20 2.83"}, "loewdin_charges_e": {"Si4": -0.03, "Sn145": 0.25, "mean of all atoms": 0.04}, "gap_eV": {"r²SCAN+rVV10": 0.59, "HSE06-D3(BJ)": 0.94}, "band_edges_from_the_vacuum_eV": {"r²SCAN+rVV10": {"highest_filled": -5.08, "lowest_empty": -4.49}, "HSE06-D3(BJ)": {"highest_filled": -5.21, "lowest_empty": -4.27}}, "dipole_e_Å": -0.11}, {"state": "the path's start", "is": "a minimum", "energy_eV": 0.0}, {"state": "saddle 1", "is": "a saddle", "energy_eV": 1.51, "imaginary_wavenumber_per_cm": 36, "bonded_neighbours_Å": {"Si4": "Si3 2.28, Ge32 2.49, Sn145 2.55", "Sn145": "Si4 2.55, Si20 2.67, Ge32 3.25"}, "loewdin_charges_e": {"Si4": -0.05, "Sn145": 0.24, "mean of all atoms": 0.04}, "gap_eV": {"r²SCAN+rVV10": 0.45, "HSE06-D3(BJ)": 0.74}, "dipole_e_Å": -0.19, "other_bonds_since_the_reactants": "Ge32–Sn145 formed, and Si4–Si20 and Si8–Sn145 parted"}, {"state": "intermediate 1", "is": "a minimum", "energy_eV": 1.24, "other_bonds_since_the_reactants": "Si4–Si16 and Ge32–Sn145 formed, and Si4–Si20 and Si8–Sn145 parted"}, {"state": "saddle 2", "is": "a saddle", "energy_eV": 1.51, "imaginary_wavenumber_per_cm": 70, "bonded_neighbours_Å": {"Si4": "Si3 2.38, Si16 2.55, Sn145 2.57, Ge32 2.82", "Sn145": "Si4 2.57, Si20 2.62, Ge32 2.76"}, "loewdin_charges_e": {"Si4": 0.07, "Sn145": 0.15, "mean of all atoms": 0.04}, "moments_muB": {"cell": 0.0, "Si3": 0.18, "Sn145": -0.12}, "gap_eV": {"r²SCAN+rVV10": 0.42, "HSE06-D3(BJ)": 0.74}, "dipole_e_Å": -0.2, "other_bonds_since_the_reactants": "Si4–Si16 and Ge32–Sn145 formed, and Si4–Si20 and Si8–Sn145 parted"}, {"state": "intermediate 2", "is": "a minimum", "energy_eV": 0.57, "other_bonds_since_the_reactants": "Si3–Sn145, Si4–Si15, Si4–Si16 and Ge32–Sn145 formed, and Si4–Si20, Si4–Ge32, Si4–Sn145 and Si8–Sn145 parted"}, {"state": "saddle 3", "is": "a saddle", "energy_eV": 0.8, "imaginary_wavenumber_per_cm": 81, "bonded_neighbours_Å": {"Si4": "Si3 2.37, Si15 2.43, Sn145 2.91", "Sn145": "Ge32 2.65, Si20 2.72, Si3 2.81, Si4 2.91"}, "loewdin_charges_e": {"Si4": 0.1, "Sn145": 0.13, "mean of all atoms": 0.04}, "gap_eV": {"r²SCAN+rVV10": 0.57, "HSE06-D3(BJ)": 0.9}, "dipole_e_Å": -0.18, "other_bonds_since_the_reactants": "Si3–Sn145, Si4–Si15 and Ge32–Sn145 formed, and Si4–Si20, Si4–Ge32 and Si8–Sn145 parted"}, {"state": "intermediate 3", "is": "a minimum", "energy_eV": 0.73, "other_bonds_since_the_reactants": "Si3–Sn145, Si4–Si15 and Ge32–Sn145 formed, and Si4–Si20, Si4–Ge32 and Si8–Sn145 parted"}, {"state": "saddle 4", "is": "a saddle", "energy_eV": 0.84, "imaginary_wavenumber_per_cm": 164, "bonded_neighbours_Å": {"Si4": "Si3 2.32, Si15 2.48, Sn145 2.82", "Sn145": "Ge32 2.66, Si20 2.74, Si4 2.82, Si3 2.88"}, "loewdin_charges_e": {"Si4": 0.12, "Sn145": 0.14, "mean of all atoms": 0.04}, "moments_muB": {"cell": 0.0, "Si16": -0.36}, "gap_eV": {"r²SCAN+rVV10": 0.26, "HSE06-D3(BJ)": 0.44}, "dipole_e_Å": -0.17, "other_bonds_since_the_reactants": "Si3–Sn145, Si4–Si15 and Ge32–Sn145 formed, and Si4–Si20, Si4–Ge32 and Si8–Sn145 parted"}, {"state": "intermediate 4", "is": "a minimum", "energy_eV": 0.77, "other_bonds_since_the_reactants": "Si3–Sn145, Si4–Si15, Si4–Si31 and Ge32–Sn145 formed, and Si4–Si20, Si4–Ge32 and Si8–Sn145 parted"}, {"state": "saddle 5", "is": "a saddle", "energy_eV": 0.78, "imaginary_wavenumber_per_cm": 43, "bonded_neighbours_Å": {"Si4": "Si3 2.29, Si15 2.36, Si31 2.66, Sn145 3.21", "Sn145": "Ge32 2.69, Si20 2.75, Si3 2.78, Si4 3.21"}, "loewdin_charges_e": {"Si4": 0.15, "Sn145": 0.08, "mean of all atoms": 0.04}, "moments_muB": {"cell": 2.0, "Si16": 0.57, "Si4": 0.3, "Si15": 0.2}, "gap_eV": {"r²SCAN+rVV10": 0.35, "HSE06-D3(BJ)": 0.65}, "dipole_e_Å": -0.16, "other_bonds_since_the_reactants": "Si3–Sn145, Si4–Si15, Si4–Si31 and Ge32–Sn145 formed, and Si4–Si20, Si4–Ge32 and Si8–Sn145 parted"}, {"state": "intermediate 5", "is": "a minimum", "energy_eV": 0.33, "other_bonds_since_the_reactants": "Si3–Sn145, Si4–Si15, Si4–Si31 and Ge32–Sn145 formed, and Si4–Si20, Si4–Ge32, Si4–Sn145 and Si8–Sn145 parted"}, {"state": "saddle 6", "is": "a saddle", "energy_eV": 0.38, "imaginary_wavenumber_per_cm": 147, "bonded_neighbours_Å": {"Si4": "Si15 2.34, Si3 2.35, Si31 2.42", "Sn145": "Si20 2.68, Si3 2.74, Ge32 2.68"}, "loewdin_charges_e": {"Si4": 0.06, "Sn145": 0.09, "mean of all atoms": 0.04}, "moments_muB": {"cell": 0.0, "Si16": -0.45, "Si4": 0.23, "Si3": 0.13, "Sn145": 0.11}, "gap_eV": {"r²SCAN+rVV10": 0.22, "HSE06-D3(BJ)": 0.43}, "dipole_e_Å": -0.18, "other_bonds_since_the_reactants": "Si3–Sn145, Si4–Si15, Si4–Si31 and Ge32–Sn145 formed, and Si4–Si20, Si4–Ge32, Si4–Sn145 and Si8–Sn145 parted"}, {"state": "the path's end", "is": "a minimum", "energy_eV": 0.22, "bonded_neighbours_Å": {"Si4": "Si3 2.35, Si15 2.38, Si31 2.42", "Sn145": "Si20 2.69, Si3 2.69, Ge32 2.70"}, "loewdin_charges_e": {"Si4": 0.01, "Sn145": 0.05, "mean of all atoms": 0.04}, "gap_eV": {"r²SCAN+rVV10": 0.54, "HSE06-D3(BJ)": 0.91}, "dipole_e_Å": -0.2, "other_bonds_since_the_reactants": "Si3–Sn145, Si4–Si15, Si4–Si31 and Ge32–Sn145 formed, and Si4–Si20, Si4–Ge32, Si4–Sn145 and Si8–Sn145 parted"}]}, "structures": {"about": "Positions in Å of the reacting groups and the atoms that hold them, with the vacuum along +z. The slab is periodic in its plane, so two bonded atoms may be printed a cell apart. The minima and saddles are r²SCAN+rVV10's.", "the path's start": "Si3 8.56 0.01 14.63; Si4 10.85 0.11 15.19; Si8 10.77 3.73 15.17; Si15 8.32 -3.84 15.44; Si16 10.54 -3.90 14.72; Si20 11.41 1.94 13.71; Si31 7.79 -2.06 13.95; Ge32 11.50 -1.86 13.95; Sn145 12.38 2.00 16.37", "saddle 1": "Si3 8.48 -0.09 14.65; Si4 10.33 -0.75 15.81; Si8 10.62 3.94 14.68; Si15 8.25 -3.84 15.39; Si16 10.45 -3.96 14.65; Si20 11.54 1.99 13.88; Si31 7.70 -2.09 13.85; Ge32 11.38 -1.94 13.88; Sn145 12.60 0.42 15.75", "saddle 2": "Si3 8.47 -0.34 15.09; Si4 10.24 -1.44 16.22; Si8 10.57 3.97 14.75; Si15 8.06 -3.87 15.41; Si16 10.40 -3.68 15.01; Si20 11.48 2.06 13.82; Si31 7.73 -2.13 13.81; Ge32 11.40 -1.93 13.70; Sn145 12.14 0.09 15.41", "saddle 3": "Si3 8.26 -0.23 15.21; Si4 9.06 -2.00 16.57; Si8 10.57 3.90 14.72; Si15 8.26 -3.80 15.15; Si16 10.62 -3.71 14.75; Si20 11.45 1.95 13.90; Si31 7.77 -1.99 13.75; Ge32 11.55 -1.76 13.84; Sn145 11.01 0.00 15.75", "saddle 4": "Si3 8.13 -0.15 15.12; Si4 8.81 -1.75 16.66; Si8 10.55 3.85 14.73; Si15 8.44 -3.69 15.17; Si16 10.80 -3.85 14.85; Si20 11.42 1.88 13.95; Si31 7.78 -1.95 13.71; Ge32 11.54 -1.88 13.83; Sn145 10.94 -0.14 15.75", "saddle 5": "Si3 8.32 0.01 15.03; Si4 8.36 -1.84 16.38; Si8 10.56 3.87 14.70; Si15 8.58 -3.78 15.05; Si16 10.95 -3.87 15.01; Si20 11.41 1.87 13.94; Si31 7.85 -1.91 13.76; Ge32 11.54 -1.84 13.94; Sn145 10.97 -0.05 15.86", "saddle 6": "Si3 8.43 -0.21 15.16; Si4 7.24 -2.02 16.05; Si8 10.57 3.90 14.70; Si15 8.51 -3.75 15.12; Si16 10.89 -3.83 14.96; Si20 11.45 1.93 13.89; Si31 7.72 -1.97 13.68; Ge32 11.55 -1.79 13.97; Sn145 11.08 0.11 15.81", "the path's end": "Si3 8.47 -0.23 15.22; Si4 7.08 -1.95 16.02; Si8 10.56 3.86 14.71; Si15 8.41 -3.73 15.19; Si16 10.71 -3.85 14.63; Si20 11.44 1.89 13.91; Si31 7.73 -1.97 13.69; Ge32 11.55 -1.80 13.89; Sn145 11.08 0.03 15.82"}, "notes_on_the_results": {"doubts": ["The total spin changes between saddle 4 and intermediate 4. The crossing between the spin states wasn't calculated, and may lie higher or slow the step.", "The total spin changes between intermediate 5 and saddle 6. The crossing between the spin states wasn't calculated, and may lie higher or slow the step.", "The program warned of the electronic state or energy of saddle 2 (changed order)."]}, "run_times": ["relaxations with the learned potential PET-MAD and D3(BJ), 5 runs (145 atoms): 92 to 716 s each on 8 vCPUs (AMD EPYC).", "r²SCAN+rVV10 relaxation in our DFT code, with the learned potential PET-MAD choosing the steps, 10 runs (145 atoms): 65 to 181 s each on 16 vCPUs (AMD EPYC).", "r²SCAN+rVV10 single point in our DFT code, with a search for lower electronic states, 36 runs (145 atoms): 170 to 1,217 s each on 16 vCPUs (AMD EPYC, Intel Xeon, Intel Xeon Platinum 8375C).", "search for the step's paths with the learned potential PET-MAD and D3(BJ) (145 atoms): 6,740 s on 16 vCPUs (AMD EPYC).", "r²SCAN+rVV10 search for saddles and their ends in our DFT code, with the learned potential PET-MAD choosing the steps, 2 runs (145 atoms): 20,997 to 31,046 s each on 16 vCPUs (AMD EPYC).", "rev-vdW-DF2 single point in our DFT code, with a search for lower electronic states (145 atoms): 351 s on 16 vCPUs (Intel Xeon).", "RPBE single point in our DFT code, with a search for lower electronic states (145 atoms): 191 s on 16 vCPUs (Intel Xeon).", "HSE06-D3(BJ) single point in our DFT code, with a search for lower electronic states (145 atoms): 26 s on one H100.", "rev-vdW-DF2 single points on 7 structures in our DFT code, with a search for lower electronic states (145 atoms): 3,519 s on 16 vCPUs (Intel Xeon).", "RPBE single points on 7 structures in our DFT code, with a search for lower electronic states (145 atoms): 2,946 s on 16 vCPUs (Intel Xeon).", "HSE06-D3(BJ) single points on 7 structures in our DFT code, with a search for lower electronic states (145 atoms): 214 s on one H100.", "r²SCAN+rVV10 force constants by finite differences in our DFT code, 8 runs (145 atoms): 688 to 4,698 s each on 16 vCPUs (AMD EPYC, Intel Xeon, Intel Xeon 6975P-C)."]}